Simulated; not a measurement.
{"formula": "MgZrN2", "space_group": "Pnma", "property": "Seebeck coefficient against doping and temperature", "of": {"carriers": "electrons"}, "method": {"name": "Boltzmann equation at a constant relaxation time, on r²SCAN's bands with spin–orbit coupling", "program": "The DFT code and BoltzTraP2 26.3.1", "known_error": "In our only tests with gaps over 1 eV in r²SCAN, on three oxides and TiCoSb, whose gaps reach 2.2 eV, it fell short of all 14 measured coefficients, typically by a third."}, "notes": ["Each mass is that of one parabolic band with as many electrons and the same conductivity or Seebeck coefficient.", "The values without an axis are for grains of all orientations side by side.", "While one sign of carrier conducts, the coefficient depends on how the relaxation time changes with energy, and not on its length. The second set of values has scattering in proportion to the density of states, which in doped crystals missed measurements by more, nearly always falling short, and sometimes had the wrong sign.", "The highest power factor is sought among the dopings of 10¹⁷ to 10²¹ per cm³ that give the coefficient the carriers' own sign, and leave the Fermi level within 0.5 eV of the gap.", "Doping only moves the Fermi level in the static crystal's bands, which is crude at 10²¹ per cm³. Phonon drag and polarons are left out, and whether the crystal can be so doped or so heated isn't calculated.", "The remaining notes are on the crystal's structure and ground state.", "The gap in r²SCAN is typically 20 to 30% too narrow, by our tests."], "caution": "The crystal's structure or ground state is in some doubt; see the notes after the results.", "structure": {"cell": {"a": 6.426, "b": 4.468, "c": 7.4}, "sites": [["Mg", "4c", 0.0786, 0.25, 0.119], ["Zr", "4c", 0.0893, 0.25, 0.6308], ["N", "4c", 0.4172, 0.25, 0.6302], ["N", "4c", 0.4194, 0.25, 0.1154]], "relaxed_in": "r²SCAN", "starting_structure": "a calculated one from the Materials Project"}, "values": {"net_doping_per_cm3": [1e+18, 1e+19, 1e+20, 1e+21], "seebeck_coefficient_microvolt_per_K": {"300 K": [-504, -308, -128, -32], "600 K": [-586, -389, -197, -63], "900 K": [-636, -438, -244, -91]}, "seebeck_coefficient_with_scattering_by_density_of_states_microvolt_per_K": {"300 K": [-462, -268, -102, -2], "600 K": [-548, -350, -162, -17], "900 K": [-592, -394, -200, -36]}, "seebeck_coefficient_by_axis_microvolt_per_K": {"a": {"300 K": [-507, -310, -129, -30], "600 K": [-588, -390, -198, -58], "900 K": [-636, -438, -243, -82]}, "b": {"300 K": [-506, -310, -128, -26], "600 K": [-585, -387, -195, -57], "900 K": [-633, -435, -241, -89]}, "c": {"300 K": [-495, -299, -125, -53], "600 K": [-589, -392, -204, -87], "900 K": [-651, -454, -262, -110]}}, "conductivity_over_relaxation_time_1e18_per_ohm_m_s": {"300 K": [0.045, 0.45, 4.4, 34], "600 K": [0.042, 0.42, 4.1, 34], "900 K": [0.04, 0.4, 3.9, 32]}, "conductivity_over_relaxation_time_by_axis_1e18_per_ohm_m_s": {"a": {"300 K": [0.035, 0.35, 3.4, 28], "600 K": [0.034, 0.34, 3.3, 27], "900 K": [0.032, 0.32, 3.1, 25]}, "b": {"300 K": [0.081, 0.81, 7.9, 57], "600 K": [0.076, 0.76, 7.4, 56], "900 K": [0.071, 0.71, 6.9, 54]}, "c": {"300 K": [0.019, 0.19, 1.7, 18], "600 K": [0.018, 0.17, 1.7, 18], "900 K": [0.017, 0.17, 1.7, 18]}}, "undoped_seebeck_coefficient_microvolt_per_K": {"900 K": 131}, "undoped_seebeck_coefficient_with_scattering_by_density_of_states_microvolt_per_K": {"900 K": 371}, "undoped_seebeck_coefficient_by_axis_microvolt_per_K": {"a": {"900 K": -406}, "b": {"900 K": 294}, "c": {"900 K": null}}, "undoped_conductivity_over_relaxation_time_1e18_per_ohm_m_s": {"900 K": 0.00011}, "undoped_conductivity_over_relaxation_time_by_axis_1e18_per_ohm_m_s": {"a": {"900 K": 5.6e-05}, "b": {"900 K": 0.00022}, "c": {"900 K": 4.1e-05}}, "undoped_carriers_of_each_sign_per_cm3": {"900 K": 1200000000000000.0}, "fermi_level_above_the_conduction_band_bottom_eV": {"300 K": [-0.09, -0.03, 0.06, 0.33], "600 K": [-0.23, -0.11, 0.03, 0.31], "900 K": [-0.39, -0.21, -0.02, 0.29]}, "conductivity_mass_in_electron_masses": {"300 K": [0.62, 0.63, 0.65, 0.83], "600 K": [0.66, 0.67, 0.68, 0.84], "900 K": [0.71, 0.71, 0.72, 0.87]}, "seebeck_mass_in_electron_masses": {"300 K": [1.1, 1.1, 1.1, 1.1], "600 K": [1.0, 1.0, 1.0, 1.1], "900 K": [1.0, 1.0, 1.0, 1.1]}, "highest_power_factor_over_relaxation_time_1e10_W_per_m_K2_s": {"300 K": 7.2, "600 K": 17, "900 K": 29}, "doping_at_that_power_factor_per_cm3": {"300 K": 8e+19, "600 K": 2e+20, "900 K": 4e+20}, "seebeck_coefficient_at_that_power_factor_microvolt_per_K": {"300 K": -147, "600 K": -153, "900 K": -146}, "gap_of_these_bands_eV": 1.79}, "ground_state": {"method": "r²SCAN", "program": "dft", "energy_above_hull_meV_per_atom": 41, "magnetic_order": "none"}, "notes_on_the_results": {"notes": ["The bands have a gap of 1.79 eV, against a gap of 1.79 eV without spin–orbit coupling.", "Within 0.3 eV of their bottom, the conduction bands have minima at a point near k = (0, 0, 0.23) (2 valleys) and at Γ (one valley, 0.30 eV higher). Here k is in the reciprocal axes of the conventional cell. Valleys with a barrier of under 15 meV between them count as one. Where two bands cross, the interpolation can make the crossing look like a valley.", "The sums count the calculated bands' states within 1.2 eV of the band edges, with BoltzTraP2's limit on the Fermi function's argument (fd._FD_XMAX) set to 60. For the second set, our script finds the mean squared velocity at each energy in bins of 0.005 meV, on up to eight randomly shifted k-meshes.", "BoltzTraP2 interpolated the bands from 229 k-points that symmetry leaves distinct, and misses further points near the edges by about 2 meV. As a check, the sums were repeated with those further points in the interpolation, with other random shifts. That changes the given tables of Seebeck coefficients and conductivities by 10% or less, with a coefficient's size taken as at least 86 μV/K and at most 500. Any that it changes by over 10%, or doesn't give, is null, as is an axis's coefficient wherever its conductivity is. So is any mass or power factor that rests on one, or itself changes by over 10%, or whose best doping isn't settled.", "The undoped values hang on the gap, and the coefficient above all on the assumption that electrons and holes have the same relaxation time. At 900 K they hold only for a perfect crystal, since a real one's defects can outnumber so few carriers. At 300 and 600 K so few carriers cross the gap that they aren't given.", "The remaining notes are on the crystal's structure and ground state.", "The crystal lies 41 meV per atom above another structure of this formula, one from the Materials Project in space group I4_1/amd."]}, "run_times": {"this_property": ["r²SCAN+SOC single point with band energies, 3 runs (16 atoms, 54 k-points): from 16 s (bands at 45 k-points) to 38 s (bands at 121 k-points) on 16 vCPUs (AMD EPYC), summing to 81 s.", "BoltzTraP2, band interpolation and Boltzmann transport, 2 runs (16 atoms, 11 bands): 12 s (229 irreducible k-points) and 16 s (253 irreducible k-points) on 4 vCPUs (Intel Xeon).", "BoltzTraP2, band interpolation and search for valleys (16 atoms, 11 bands, 229 irreducible k-points): 2 s on 4 vCPUs (AMD EPYC).", "Together these used 24 vCPU-minutes."]}}